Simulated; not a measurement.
{"series": "Capture at the levels of Si_Hf–Si_Hf in monoclinic HfO₂", "what_changes": "the charge", "about": "These values are gathered from the members' own records, and the series may have further members that aren't given here. A pair of members is compared in the methods that have both. The methods disagree on it if two put it in opposite orders, each by more than any stated margin, and it's otherwise too close to tell if one is within that margin. Signs are counted likewise. A percentage is null where the mean size is within the margin. Agreement between methods doesn't show that they're right.", "quantities": [{"quantity": "the level above the valence band, in eV", "methods_and_checks": ["DFT, in supercells of 120 to 224 sites, with the screened hybrid HSE06, r²SCAN with 1/ε∞ of exact exchange (DD-r²SCAN), the middle-range hybrid HISS and plain r²SCAN. Each has its own band edges and its own curves, along the line between the two charges' minima. A small v is a vacancy. HSE06's levels passed their lab check, missing 55 measured ones, mostly in Si, Ge and GaN, by 0.13 eV on average (10% of the gap), while HISS's and r²SCAN's failed it. HSE06's differences within a host missed by 0.14 eV, nearly their own mean size, its only three in oxides were about 0.4 eV too shallow, and no gate oxide or silicon nitride was checked."], "members": [{"member": "(+1/0)", "HSE06": 0.94, "DD-r²SCAN": 1.38, "HISS": 1.37, "r²SCAN": 0.3}, {"member": "(0/-1)", "note": "-1 is never the stable charge. Its own record has further notes.", "HSE06": 4.9, "DD-r²SCAN": 5.25, "HISS": 5.5, "r²SCAN": 4.06}, {"member": "(-1/-2)", "note": "-1 is never the stable charge.", "HSE06": 4.73, "DD-r²SCAN": 5.39, "HISS": 5.52, "r²SCAN": 4.05}], "agreement": {"margin": 0.03, "all methods": {"on_each_member's_sign": {"agree": 3, "disagree": 0}}, "DD-r²SCAN against HSE06": {"on_each_member's_sign": {"agree": 3, "disagree": 0}, "mean_difference": 0.483, "mean_absolute_difference_as_percent_of_the_mean_size": 13.7, "mean_absolute_difference_in_changes_between_members_as_percent_of_their_mean_size": 7.8}, "HISS against HSE06": {"on_each_member's_sign": {"agree": 3, "disagree": 0}, "on_each_pair's_order": {"disagree": 0}, "mean_difference": 0.607, "mean_absolute_difference_as_percent_of_the_mean_size": 17.2, "mean_absolute_difference_in_changes_between_members_as_percent_of_their_mean_size": 9.1}, "r²SCAN against HSE06": {"on_each_member's_sign": {"agree": 3, "disagree": 0}, "on_each_pair's_order": {"disagree": 0}, "mean_difference": -0.72, "mean_absolute_difference_as_percent_of_the_mean_size": 20.4, "mean_absolute_difference_in_changes_between_members_as_percent_of_their_mean_size": 5.1}}}, {"quantity": "the mean of the two charges' relaxation energies, in eV", "methods_and_checks": ["DFT, in supercells of 120 to 224 sites, with the screened hybrid HSE06, r²SCAN with 1/ε∞ of exact exchange (DD-r²SCAN), the middle-range hybrid HISS and plain r²SCAN. Each has its own band edges and its own curves, along the line between the two charges' minima. A small v is a vacancy. These missed their lab check: 20 in HSE06, mostly in GaN, were too large by 0.17 eV on average (53% of their mean), as an offset and not a factor, though changes within a host were good to 28%."], "members": [{"member": "(+1/0)", "note": "HSE06's, DD-r²SCAN's, HISS's and r²SCAN's rest on an extended curve.", "HSE06": 1.52, "DD-r²SCAN": 1.61, "HISS": 1.75, "r²SCAN": 1.25}, {"member": "(0/-1)", "note": "-1 is never the stable charge. Its own record has further notes. HSE06's, DD-r²SCAN's, HISS's and r²SCAN's rest on an extended curve.", "HSE06": 2.51, "DD-r²SCAN": 2.74, "HISS": 2.9, "r²SCAN": 2.26}, {"member": "(-1/-2)", "note": "-1 is never the stable charge.", "HSE06": 1.22, "DD-r²SCAN": 1.27, "HISS": 1.35, "r²SCAN": 1.09}], "agreement": {"margin": 0.03, "all methods": {"on_each_member's_sign": {"agree": 3, "disagree": 0}, "on_each_pair's_order": {"agree": 3, "disagree": 0}}, "DD-r²SCAN against HSE06": {"on_each_member's_sign": {"agree": 3, "disagree": 0}, "on_each_pair's_order": {"agree": 3, "disagree": 0}, "mean_difference": 0.123, "mean_absolute_difference_as_percent_of_the_mean_size": 7.0, "mean_absolute_difference_in_changes_between_members_as_percent_of_their_mean_size": 14.0}, "HISS against HSE06": {"on_each_member's_sign": {"agree": 3, "disagree": 0}, "on_each_pair's_order": {"agree": 3, "disagree": 0}, "mean_difference": 0.25, "mean_absolute_difference_as_percent_of_the_mean_size": 14.3, "mean_absolute_difference_in_changes_between_members_as_percent_of_their_mean_size": 20.2}, "r²SCAN against HSE06": {"on_each_member's_sign": {"agree": 3, "disagree": 0}, "on_each_pair's_order": {"agree": 3, "disagree": 0}, "mean_difference": -0.217, "mean_absolute_difference_as_percent_of_the_mean_size": 12.4, "mean_absolute_difference_in_changes_between_members_as_percent_of_their_mean_size": 10.9}}}, {"quantity": "the classical barrier to capturing an electron, in eV, where the level is in the gap and the curves give one under 2.5", "methods_and_checks": ["DFT, in supercells of 120 to 224 sites, with the screened hybrid HSE06, r²SCAN with 1/ε∞ of exact exchange (DD-r²SCAN), the middle-range hybrid HISS and plain r²SCAN. Each has its own band edges and its own curves, along the line between the two charges' minima. A small v is a vacancy. These missed their lab check: half of 16 in HSE06 were 0.12 to 2.3 eV where the measured activation energy is under 0.09, so a high one doesn't show that the real capture is slow."], "members": [{"member": "(+1/0)", "note": "r²SCAN's rests on an extended curve."}, {"member": "(0/-1)", "note": "-1 is never the stable charge. Its own record has further notes. HSE06's, DD-r²SCAN's, HISS's and r²SCAN's rest on an extended curve."}, {"member": "(-1/-2)", "note": "-1 is never the stable charge.", "HSE06": 0.01, "DD-r²SCAN": 0.0, "HISS": 0.01, "r²SCAN": 0.06}]}, {"quantity": "the classical barrier to capturing a hole, in eV, where the level is in the gap and the curves give one under 2.5", "methods_and_checks": ["DFT, in supercells of 120 to 224 sites, with the screened hybrid HSE06, r²SCAN with 1/ε∞ of exact exchange (DD-r²SCAN), the middle-range hybrid HISS and plain r²SCAN. Each has its own band edges and its own curves, along the line between the two charges' minima. A small v is a vacancy. These missed their lab check: half of 16 in HSE06 were 0.12 to 2.3 eV where the measured activation energy is under 0.09, so a high one doesn't show that the real capture is slow."], "members": [{"member": "(+1/0)", "note": "HSE06's, DD-r²SCAN's, HISS's and r²SCAN's rest on an extended curve.", "HSE06": 0.03, "DD-r²SCAN": 0.0, "HISS": 0.0}, {"member": "(0/-1)", "note": "-1 is never the stable charge. Its own record has further notes. HSE06's is over 2.5."}, {"member": "(-1/-2)", "note": "-1 is never the stable charge. HSE06's is over 2.5."}]}]}